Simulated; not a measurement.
{"formula": "BaSe2", "space_group": "C2/c", "property": "point defect", "of": {"defect": "Br on Se's site"}, "method": {"name": "HSE06 supercell at one k-point, with the atoms held where r²SCAN+rVV10 left them after a search in PBEsol, and corrected for its size", "program": "VASP 6.6.1, with our DFT code for the band gap and the permittivities, and pydefect 0.10.1 for the correction", "known_error": "Twenty donors' levels were 0.13 eV from measured ones on average, but the eight deeper than 0.1 eV were 0.3 off and the worst 1.2."}, "notes": ["Charges from +1 to −1 were calculated, in a supercell of 48 atoms whose images lie 9.9 Å apart. There, at one mean-value k-point, away from Γ, VASP relaxed eleven defect structures with PBEsol, and then, with r²SCAN+rVV10, the best at each charge that the defect held. A relaxation stops, often at its first step in the second functional, once it is predicted to gain under 4 meV more in the first or 8 meV in the second, and that gain is counted. One that runs out of steps may have up to 50 meV left. The size correction (after Kumagai and Oba) uses a static permittivity of 8.4 to 13.5 by axis.", "Only the nearest neighbours are listed, so longer bonds may be left out."], "caution": "Some of these results are doubtful; see the notes after them.", "values": {"host_band_gap_eV": 1.64, "stable_charges": [1, -1], "transition_levels": [{"charges": "+1/-1", "above_valence_band_eV": 0.78, "below_conduction_band_eV": 0.86}]}, "structure": {"cell": {"a": 9.775, "b": 4.915, "c": 9.314, "beta": 117.87}, "sites": [["Ba", "4e", 0, 0.1279, 0.25], ["Se", "8f", 0.1567, 0.3711, 0.0271]], "relaxed_in": "r²SCAN+rVV10", "starting_structure": "a measured one from the Crystallography Open Database"}, "ground_state": {"method": "r²SCAN+rVV10", "program": "our DFT code", "energy_above_hull_meV_per_atom": 11, "magnetic_order": "none"}, "notes_on_the_results": {"notes": ["VASP then ran HSE06 on four of the defect's structures and on the perfect cell, with the atoms held. Those are the states that were stable in r²SCAN or might become so, and the hybrid hasn't tested any other charge. The valence-band top is the perfect cell's highest level, moved by r²SCAN's step from its k-point to the true top, and the gap of 1.6 eV is HSE06's by our DFT code.", "As the Fermi level rises through the gap, the defect's charge goes from +1 to −1. (+1/−1) lies 0.78 eV above the valence-band top and 0.86 eV below the conduction-band bottom. It takes more than one electron at once (negative U), and there the charge 0 lies 0.37 eV higher.", "Counting from the valence-band top, the study from r²SCAN+rVV10's energies, in the same gap, has (+1/−1) at 0.66 eV.", "At a charge of +1, it has 4 Ba at 3.24 to 3.41 Å and 2 Se at 3.38 to 3.44 Å, where Se had 2 Se at 2.42 to 3.13 Å and 4 Ba at 3.26 to 3.37 Å, and lies 0.3 Å off the site, and one Se atom has moved 1.3 Å away from the defect's site. At a charge of −1, it has 2 Se at 3.10 Å and 4 Ba at 3.26 to 3.36 Å, where Se had 2 Se at 2.42 to 3.13 Å and 4 Ba at 3.26 to 3.37 Å.", "At a charge of −1 at least one starting structure didn't settle, or rearranged the whole cell, and is left out. Not every starting structure settled in the search for a distortion that traps a hole at a charge of −1, so a lower state at a charge of 0 may have been missed.", "The remaining notes are on the crystal's structure and ground state.", "At its size, the gap in r²SCAN+rVV10 is typically 20 to 40% too narrow, by our tests, and can be under half the real one."]}, "run_times": {"this_property": ["Our DFT code, r²SCAN single point, 2 runs (6 atoms): 7 s (60 k-points) and 14 s (240 k-points) on 4 vCPUs (AMD EPYC).", "Our DFT code, r²SCAN single point with band energies, 5 runs (6 atoms): from 6 s (60 k-points, bands at 15 k-points) to 15 s (60 k-points, bands at 103 k-points) on 4 vCPUs (AMD EPYC), summing to 53 s.", "Our DFT code, HSE06 single point with band energies (6 atoms, 81 k-points, bands at 7 k-points): 2.0 min on 16 vCPUs (AMD EPYC).", "Our DFT code, r²SCAN DFPT Γ-point phonons, permittivity and Born charges with their ground state (6 atoms, 120 k-points, 800-point k-mesh for the density and further k-points of its own for the field's response): 2.3 min on 16 vCPUs (AMD EPYC).", "pydefect, finite-size charge corrections, 25 runs: 2 to 4 s each on 4 vCPUs, summing to 68 s.", "Its runs, timed or not, include those on the perfect crystal, and the semilocal search for the defect's structures."]}}